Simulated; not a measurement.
{"formula": "Mg2PdAu", "space_group": "Fm-3m", "property": "orbital make-up of the electronic states", "method": {"name": "r²SCAN, with Löwdin's projections of the states", "program": "our DFT code", "known_error": "In our tests on 61 crystals, our DFT code and VASP agreed within 0.05 eV on a centre and 1 point on a share nine times in ten, but another choice of orbitals often changes a share by 10 to 60% of itself, and typically moves a centre by 0.1 eV, or by 0.3 for an early metal's d and 0.7 for a metal's p."}, "notes": ["Our DFT code projects the states on free atoms' orbitals, made orthogonal by Löwdin's method, and our own script averages over energy, so counts and shares are approximate.", "A shell's centre is the mean energy of the middle 80% of its filled states, over all its element's atoms, and its marks are the means around their 10% and 90% points. Its count includes its share of the bonds, so a formally empty shell has one too.", "Energies are from the Fermi level, and states are counted down to −12 eV. A shell may have gaps between its marks, so its centre is a mean and needn't be a level. Weight in a distant band can pull a mark far out, and the centre too.", "Densities of states are of both spins, and are converged to about 5%, except beside narrow peaks and in dips. Those at the Fermi level are averaged over about 0.1 eV, so beside a steep edge they take in its tail.", "These states are calculated without spin–orbit coupling, which would split Au 5d."], "caution": "Some of these results are doubtful; see the notes after them.", "values": {"filled_shells": {"Pd 4d": {"electrons_per_atom": 9.7, "centre_eV": -2.97, "lower_mark_eV": -4.5, "upper_mark_eV": -2.0}, "Au 5d": {"electrons_per_atom": 9.8, "centre_eV": -5.23, "lower_mark_eV": -5.8, "upper_mark_eV": -3.9}}, "states_at_the_fermi_level_per_eV_per_atom": 0.3, "mean_states_per_eV_per_atom_in_ranges_from_the_fermi_level": {"−1.5 to 0 eV": 0.32, "−0.3 to 0 eV": 0.31, "0 to 0.3 eV": 0.29, "0 to 1.5 eV": 0.27}, "shares_at_the_fermi_level_percent": {"Pd 4d": 13, "Au 5d": 4, "the rest": 82}, "states_at_the_fermi_level_per_eV_per_atom_of_its_element": {"Pd 4d": 0.16, "Au 5d": 0.053}}, "structure": {"cell": {"a": 6.42}, "sites": [["Mg", "8c", 0.25, 0.25, 0.25], ["Pd", "4a", 0, 0, 0], ["Au", "4b", 0.5, 0.5, 0.5]], "relaxed_in": "r²SCAN", "starting_structure": "a calculated one from the Open Quantum Materials Database"}, "ground_state": {"method": "r²SCAN", "program": "our DFT code", "energy_above_hull_meV_per_atom": 0, "magnetic_order": "none"}, "notes_on_the_results": {"notes": ["Within 1.5 eV of the Fermi level the density of states, per eV and atom and averaged over about 0.1 eV, is highest (0.41) at −1.05 eV. Within 1.5 eV of the Fermi level it is lowest (0.20) at −1.40 eV.", "The rest of the states lies in shells that aren't named, such as most elements' outer s, or in no orbital, as between the atoms. At the Fermi level it is so large that the named shells are a poor description. Most metals' empty p shells aren't projected on, so their neighbours' counts and shares take in part of that weight."]}, "run_times": {"this_property": ["Our DFT code, r²SCAN single point with density of states (4 atoms, 10×10×10 k-mesh, 18×18×18 k-mesh for the density of states): 11 s on 4 vCPUs (AMD EPYC)."]}}